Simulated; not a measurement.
{"material": "amorphous Si₀.₇Mg₀.₃O₁.₇ on monolayer MoS₂", "family": "amorphous insulators on monolayer channels", "design": {"channel": "MoS2", "host": "Si", "guest": "Mg", "share": 0.3, "nitrogen": 0}, "what": "one periodic stack of amorphous Si₀.₇Mg₀.₃O₁.₇ and monolayer MoS₂, with two interfaces", "formula": "Mg15Mo12H8O89S24Si35", "method": "A stack is periodic, with one perfect trigonal prismatic sheet of 12 formula units between the two faces of a film of the insulator. The film was melted and quenched alone by the learned potential PET-MAD, with every mass set to 25 u, and four hydrogens on each face, which extra anions balance (two H₂O in an oxide). Restraints kept it within 21 Å, the anions apart, and each hydrogen on an anion near its face. That potential, with D3's dispersion, laid the sheet on the film and set the stack's height. Then r²SCAN+rVV10 relaxed its atoms for up to about eight steps at Γ, and r²SCAN at one other k-point lined up the sheet and the film's middle by the potentials at their atoms. The insulator's edges are medians over 6 cells of the glass alone, which PET-MAD quenched and r²SCAN relaxed. They are from PBE0 with 1/ε∞ of exact exchange, in one snapshot of PET-MAD's zero-point and 300 K vibrations. The sheet is cut from the 2H crystal, as r²SCAN+rVV10 relaxes that. Its edges are the free sheet's in HSE06, each moved as spin–orbit coupling moves r²SCAN's. The code is our DFT code, but for the crystal, the spin–orbit shifts and the glass's ε∞, which are VASP's.", "check_against_measurements": {"summary": "This method failed its check, against 20 barriers for holes by photoemission on MoS₂ and WS₂ of one or more layers. A change of insulator was 1.31 eV off (root mean square), where 0.5 was allowed and predicting no change gives 1.28. The values were 1.0 eV off, and the worst, one each of TiO₂ and ZnO, 2.5 eV. Three changes of channel on silica were 0.95 eV off, against 0.57. Six conduction edges by internal photoemission were from 0.4 eV too low to 1.4 eV too high. These figures are from before hydrogen was tethered to the anions in the melt. The channel's gap, which the barrier for electrons subtracts, is unchecked, as are the density, the permittivity and the bonds.", "properties": {}}, "caveats": ["The barriers rest on the dipoles of the film's faces, which the potential and the assumed amount of hydrogen set, and the standard errors leave that out. The potential feels no long-range field, and nothing keeps a film unpolarised. So a stack's barriers are for the film's middle, between faces whose own can differ by 2 eV. An insulator that is grown on a sheet may meet it quite differently, and its screening of the sheet's gap isn't included.", "A stack has a gap if r²SCAN gives it over 0.3 eV at its one k-point. The others are averaged in, and the mean is unsound if they are the majority.", "By our own rule, a cell is partly crystallised if its cations' strongest Bragg peak is over half a perfect crystal's. Glassy ones have 0.15 to 0.4 of it, and some lie between.", "The hybrid's gaps of these glasses can miss those of real films by about 2 eV either way. Silica's is 9.9 eV against a measured 8.9 (Afanas'ev and Stesmans, 2000).", "The quick quench leaves defects in some films, such as molecules of water, or silicon with under four anions."], "against_photoemission": "This very pair wasn't compared. In the check's SiO₂ on monolayer MoS₂, the insulator's conduction edge over the channel's valence edge is 1.41 eV above one group's measured value. In the check's SiO₂ on multilayer MoS₂, the insulator's conduction edge over the channel's valence edge is 0.97 eV above one group's measured value. This design may miss by another amount.", "this_stack": {"electron_barrier_ev": 3.709, "hole_barrier_ev": 2.646, "r2scan_gap_at_one_k_point_ev": 2.075}, "mean_of_all_stacks": {"electron_barrier_ev": 2.945, "hole_barrier_ev": 3.411, "percent_with_a_gap": 100.0}, "partly_crystallised": false, "strongest_bragg_peak_of_the_cations": 0.19, "closest_pair_across_without_hydrogen": {"atoms": "S–O", "angstrom": 3.03}, "hydrogens_on_no_anion": 0, "oxygens_with_two_or_more_hydrogens": 1, "silicons_with_under_four_anions": 1, "quench_ps": 14.1, "structure_from_learned_potential": {"lattice_angstrom": [[11.0, 0.0, 0.0], [-5.5, 9.526, 0.0], [0.0, 0.0, 25.35]], "sites_fractional": [["Mo", 0.1771, 0.6738, 0.0703], ["S", 0.8423, 0.3399, 0.0089], ["S", 0.8429, 0.3395, 0.131], ["Mo", 0.3433, 0.0078, 0.0704], ["S", 0.0097, 0.6716, 0.0088], ["S", 0.0094, 0.6742, 0.1312], ["Mo", 0.1764, 0.1734, 0.0698], ["S", 0.8441, 0.8405, 0.0075], ["S", 0.8446, 0.8416, 0.1294], ["Mo", 0.3438, 0.507, 0.0701], ["S", 0.01, 0.1741, 0.0083], ["S", 0.0093, 0.1732, 0.1312], ["Mo", 0.5097, 0.8406, 0.0698], ["S", 0.1783, 0.5074, 0.0094], ["S", 0.1767, 0.5071, 0.1311], ["Mo", 0.5092, 0.3398, 0.0699], ["S", 0.178, 0.0074, 0.0085], ["S", 0.176, 0.0072, 0.1313], ["Mo", 0.676, 0.6736, 0.0691], ["S", 0.343, 0.3403, 0.0086], ["S", 0.343, 0.3401, 0.1314], ["Mo", 0.8432, 0.0078, 0.0691], ["S", 0.5088, 0.6737, 0.0083], ["S", 0.5106, 0.6746, 0.1311], ["Mo", 0.6754, 0.1732, 0.07], ["S", 0.3426, 0.8415, 0.0091], ["S", 0.3437, 0.8412, 0.1318], ["Mo", 0.8422, 0.5061, 0.0699], ["S", 0.5094, 0.1735, 0.0088], ["S", 0.51, 0.1746, 0.1314], ["Mo", 0.0113, 0.8407, 0.0691], ["S", 0.6759, 0.5057, 0.0082], ["S", 0.6752, 0.508, 0.1308], ["Mo", 0.0101, 0.3399, 0.0698], ["S", 0.6757, 0.0076, 0.0083], ["S", 0.6769, 0.0069, 0.131], ["Mg", 0.8806, 0.4975, 0.3145], ["Mg", 0.5632, 0.3859, 0.6955], ["O", 0.7473, 0.074, 0.4905], ["O", 0.1966, 0.265, 0.5942], ["O", 0.0903, 0.6932, 0.3313], ["O", 0.5886, 0.9156, 0.5718], ["O", 0.4568, 0.1712, 0.3787], ["Si", 0.2784, 0.5548, 0.676], ["O", 0.4296, 0.6432, 0.4208], ["O", 0.3497, 0.8716, 0.2956], ["Si", 0.5107, 0.935, 0.3102], ["O", 0.0987, 0.269, 0.8912], ["O", 0.8348, 0.3473, 0.4814], ["O", 0.6326, 0.4821, 0.6278], ["O", 0.6928, 0.1732, 0.4062], ["O", 0.1017, 0.7587, 0.7014], ["O", 0.0675, 0.525, 0.53], ["O", 0.195, 0.0377, 0.7143], ["O", 0.7485, 0.7708, 0.2372], ["Si", 0.7126, 0.8698, 0.7942], ["Si", 0.7941, 0.5546, 0.6117], ["O", 0.0383, 0.8949, 0.8137], ["O", 0.0046, 0.3744, 0.8129], ["Si", 0.6144, 0.2059, 0.3609], ["Si", 0.2738, 0.2776, 0.5391], ["O", 0.0926, 0.9697, 0.5934], ["O", 0.0494, 0.484, 0.9073], ["O", 0.5651, 0.1751, 0.493], ["O", 0.4072, 0.2191, 0.668], ["O", 0.8109, 0.637, 0.328], ["O", 0.1813, 0.6306, 0.2494], ["O", 0.3028, 0.0193, 0.4594], ["Si", 0.949, 0.6253, 0.7099], ["O", 0.4587, 0.4543, 0.3708], ["Si", 0.7273, 0.8888, 0.269], ["Si", 0.2016, 0.2275, 0.8571], ["O", 0.5591, 0.8352, 0.7808], ["O", 0.2056, 0.6457, 0.8086], ["Si", 0.7118, 0.1863, 0.4703], ["O", 0.9704, 0.1239, 0.67], ["O", 0.8389, 0.227, 0.8874], ["Mg", 0.1738, 0.1175, 0.6441], ["O", 0.31, 0.9498, 0.8345], ["O", 0.7131, 0.0865, 0.7019], ["O", 0.8483, 0.927, 0.5547], ["O", 0.2105, 0.3976, 0.4136], ["O", 0.7273, 0.8868, 0.6469], ["O", 0.4809, 0.8562, 0.4746], ["O", 0.8846, 0.5326, 0.658], ["Si", 0.4176, 0.7867, 0.4189], ["Si", 0.404, 0.0878, 0.5119], ["O", 0.5924, 0.1046, 0.3108], ["Si", 0.8107, 0.0163, 0.6881], ["O", 0.2567, 0.7558, 0.4133], ["O", 0.5117, 0.8807, 0.37], ["O", 0.7192, 0.6115, 0.4522], ["O", 0.3032, 0.151, 0.2872], ["O", 0.6089, 0.6948, 0.5611], ["Mg", 0.0527, 0.03, 0.76], ["Si", 0.1366, 0.2348, 0.4293], ["O", 0.846, 0.0511, 0.2652], ["Si", 0.3515, 0.0738, 0.6981], ["Mg", 0.8965, 0.9674, 0.3688], ["Si", 0.1062, 0.5094, 0.7748], ["O", 0.82, 0.49, 0.5588], ["Si", 0.3036, 0.0843, 0.4034], ["O", 0.4016, 0.5277, 0.6644], ["O", 0.5711, 0.494, 0.7558], ["O", 0.1988, 0.0862, 0.8847], ["O", 0.3502, 0.1829, 0.5395], ["O", 0.7841, 0.5385, 0.8254], ["O", 0.9738, 0.524, 0.7509], ["O", 0.9544, 0.781, 0.5145], ["Si", 0.8812, 0.7444, 0.4573], ["Si", 0.0064, 0.3421, 0.8778], ["O", 0.3999, 0.4374, 0.529], ["O", 0.1467, 0.2164, 0.4934], ["Mg", 0.3911, 0.8142, 0.8104], ["Mg", 0.8918, 0.0352, 0.4835], ["O", 0.7027, 0.1675, 0.7996], ["Mg", 0.1743, 0.6721, 0.8878], ["O", 0.9772, 0.1403, 0.4136], ["Si", 0.1321, 0.7732, 0.3878], ["Si", 0.1655, 0.0067, 0.2957], ["Si", 0.1917, 0.7651, 0.2785], ["O", 0.3329, 0.9547, 0.6553], ["O", 0.1525, 0.7226, 0.604], ["O", 0.6885, 0.3144, 0.7284], ["O", 0.1417, 0.8738, 0.258], ["O", 0.29, 0.5503, 0.3284], ["O", 0.3838, 0.7697, 0.8895], ["Si", 0.7115, 0.6666, 0.2902], ["Si", 0.1793, 0.6073, 0.5752], ["O", 0.9927, 0.7174, 0.4216], ["Si", 0.226, 0.7916, 0.6598], ["Si", 0.8997, 0.4058, 0.5396], ["O", 0.8082, 0.4738, 0.2397], ["Si", 0.6913, 0.8532, 0.5844], ["O", 0.7725, 0.9839, 0.8431], ["O", 0.8777, 0.8803, 0.4367], ["O", 0.8577, 0.7235, 0.6088], ["Si", 0.4484, 0.8563, 0.5374], ["O", 0.8432, 0.6686, 0.736], ["O", 0.1792, 0.4721, 0.7272], ["Si", 0.6379, 0.1522, 0.7379], ["O", 0.7343, 0.7379, 0.8135], ["O", 0.5679, 0.03, 0.8822], ["Si", 0.1603, 0.938, 0.857], ["O", 0.8293, 0.9487, 0.7452], ["O", 0.8934, 0.2919, 0.5792], ["O", 0.1683, 0.4976, 0.6229], ["O", 0.6871, 0.369, 0.3464], ["Mg", 0.4898, 0.5208, 0.6015], ["O", 0.3136, 0.7173, 0.6812], ["O", 0.0033, 0.4193, 0.31], ["Mg", 0.0333, 0.2816, 0.6178], ["O", 0.3623, 0.3567, 0.8662], ["Si", 0.7153, 0.5958, 0.7806], ["Mg", 0.9055, 0.7275, 0.8536], ["O", 0.3381, 0.6924, 0.5519], ["O", 0.0882, 0.7938, 0.8924], ["O", 0.466, 0.0656, 0.7399], ["O", 0.151, 0.1988, 0.7985], ["Si", 0.9514, 0.8542, 0.57], ["O", 0.3797, 0.9541, 0.546], ["O", 0.1798, 0.3839, 0.2472], ["O", 0.578, 0.8837, 0.2647], ["Mg", 0.551, 0.5984, 0.4918], ["Si", 0.1545, 0.4887, 0.2858], ["O", 0.0245, 0.9994, 0.3115], ["Si", 0.3469, 0.5067, 0.3803], ["O", 0.5784, 0.5196, 0.274], ["O", 0.2002, 0.9427, 0.3661], ["Mg", 0.6651, 0.5157, 0.3835], ["O", 0.7177, 0.8084, 0.3265], ["Mg", 0.8085, 0.3864, 0.7941], ["Mg", 0.4411, 0.3416, 0.3055], ["O", 0.2335, 0.1796, 0.4012], ["Si", 0.7201, 0.0956, 0.8545], ["H", 0.9411, 0.0676, 0.2713], ["H", 0.8204, 0.4224, 0.2111], ["H", 0.2582, 0.4277, 0.2233], ["H", 0.7182, 0.469, 0.2349], ["H", 0.3936, 0.3698, 0.9023], ["H", 0.5092, 0.9304, 0.8944], ["H", 0.4204, 0.7105, 0.9003], ["H", 0.3942, 0.0313, 0.8474]]}, "structure_after_r2scan": {"lattice_angstrom": [[11.0, 0.0, 0.0], [-5.5, 9.526, 0.0], [0.0, 0.0, 25.35]], "sites_fractional": [["Mo", 0.2313, 0.693, 0.0723], ["S", 0.8963, 0.358, 0.011], ["S", 0.8985, 0.3599, 0.1336], ["Mo", 0.3979, 0.0267, 0.0728], ["S", 0.0649, 0.6921, 0.0105], ["S", 0.064, 0.6929, 0.1335], ["Mo", 0.2311, 0.193, 0.0722], ["S", 0.898, 0.8605, 0.0101], ["S", 0.8991, 0.86, 0.1334], ["Mo", 0.3981, 0.5267, 0.0721], ["S", 0.0642, 0.1925, 0.0108], ["S", 0.065, 0.1935, 0.1341], ["Mo", 0.5643, 0.8597, 0.0727], ["S", 0.2317, 0.5264, 0.0104], ["S", 0.2317, 0.5267, 0.1335], ["Mo", 0.5646, 0.3599, 0.0725], ["S", 0.2323, 0.0267, 0.0106], ["S", 0.2299, 0.0261, 0.1336], ["Mo", 0.7313, 0.694, 0.072], ["S", 0.3983, 0.3596, 0.0107], ["S", 0.3973, 0.3597, 0.134], ["Mo", 0.8978, 0.0264, 0.0724], ["S", 0.5644, 0.694, 0.0104], ["S", 0.5643, 0.6926, 0.1339], ["Mo", 0.7305, 0.1923, 0.0728], ["S", 0.3983, 0.8609, 0.0112], ["S", 0.3972, 0.8594, 0.1345], ["Mo", 0.8978, 0.5262, 0.072], ["S", 0.5646, 0.1931, 0.011], ["S", 0.5642, 0.1934, 0.1345], ["Mo", 0.0647, 0.8596, 0.0716], ["S", 0.731, 0.5266, 0.0104], ["S", 0.7319, 0.5283, 0.1333], ["Mo", 0.0648, 0.3598, 0.072], ["S", 0.7309, 0.0263, 0.0109], ["S", 0.7312, 0.0257, 0.1344], ["Mg", 0.8681, 0.4802, 0.3122], ["Mg", 0.5528, 0.3849, 0.6962], ["O", 0.7307, 0.0658, 0.4923], ["O", 0.1858, 0.2666, 0.5952], ["O", 0.0862, 0.6922, 0.3283], ["O", 0.574, 0.9136, 0.5724], ["O", 0.4344, 0.1691, 0.3743], ["Si", 0.2654, 0.5546, 0.6762], ["O", 0.4289, 0.6395, 0.4192], ["O", 0.3409, 0.8886, 0.294], ["Si", 0.4984, 0.9419, 0.3126], ["O", 0.079, 0.2554, 0.8897], ["O", 0.8255, 0.3408, 0.481], ["O", 0.623, 0.4831, 0.6287], ["O", 0.6531, 0.1539, 0.4119], ["O", 0.0856, 0.7572, 0.7014], ["O", 0.0546, 0.5224, 0.5301], ["O", 0.1807, 0.0362, 0.7123], ["O", 0.7476, 0.7891, 0.2437], ["Si", 0.7015, 0.8702, 0.7938], ["Si", 0.7826, 0.5525, 0.6104], ["O", 0.0238, 0.8962, 0.8128], ["O", 0.9919, 0.3712, 0.8126], ["Si", 0.5972, 0.2072, 0.3646], ["Si", 0.2728, 0.2797, 0.5425], ["O", 0.0788, 0.9662, 0.589], ["O", 0.0494, 0.4809, 0.9082], ["O", 0.5612, 0.1797, 0.503], ["O", 0.3993, 0.2194, 0.6679], ["O", 0.7964, 0.6175, 0.3131], ["O", 0.1895, 0.6378, 0.2479], ["O", 0.3038, 0.0428, 0.4631], ["Si", 0.9339, 0.6211, 0.7094], ["O", 0.4378, 0.4425, 0.3558], ["Si", 0.6843, 0.848, 0.2893], ["Si", 0.1901, 0.223, 0.8572], ["O", 0.5485, 0.837, 0.7802], ["O", 0.1907, 0.642, 0.8072], ["Si", 0.6959, 0.1805, 0.474], ["O", 0.9576, 0.1227, 0.6696], ["O", 0.8272, 0.23, 0.887], ["Mg", 0.1536, 0.1094, 0.6418], ["O", 0.295, 0.9462, 0.8296], ["O", 0.699, 0.083, 0.7022], ["O", 0.835, 0.924, 0.5508], ["O", 0.2142, 0.3985, 0.4127], ["O", 0.7193, 0.8879, 0.6451], ["O", 0.466, 0.8469, 0.475], ["O", 0.8743, 0.5314, 0.6565], ["Si", 0.4022, 0.7757, 0.4195], ["Si", 0.3974, 0.092, 0.5172], ["O", 0.5886, 0.1106, 0.3139], ["Si", 0.7978, 0.0148, 0.6877], ["O", 0.2369, 0.7319, 0.4156], ["O", 0.4884, 0.8752, 0.3706], ["O", 0.7045, 0.6145, 0.4459], ["O", 0.297, 0.1593, 0.2597], ["O", 0.5991, 0.6966, 0.5599], ["Mg", 0.0413, 0.0325, 0.7589], ["Si", 0.1343, 0.2387, 0.4318], ["O", 0.7905, 0.985, 0.326], ["Si", 0.3385, 0.0733, 0.697], ["Mg", 0.9635, 0.0087, 0.3681], ["Si", 0.0911, 0.5051, 0.774], ["O", 0.8051, 0.486, 0.5572], ["Si", 0.2874, 0.0775, 0.4036], ["O", 0.3934, 0.535, 0.6647], ["O", 0.5543, 0.4887, 0.7572], ["O", 0.1888, 0.0822, 0.884], ["O", 0.3464, 0.1836, 0.5493], ["O", 0.7708, 0.5366, 0.8254], ["O", 0.9582, 0.5193, 0.7504], ["O", 0.938, 0.7769, 0.5094], ["Si", 0.87, 0.7393, 0.4511], ["Si", 0.9958, 0.3383, 0.8775], ["O", 0.3985, 0.4382, 0.5311], ["O", 0.1594, 0.221, 0.4934], ["Mg", 0.3753, 0.8088, 0.8067], ["Mg", 0.8669, 0.021, 0.4768], ["O", 0.6831, 0.16, 0.8009], ["Mg", 0.1642, 0.6686, 0.8864], ["O", 0.9722, 0.1541, 0.4181], ["Si", 0.12, 0.7599, 0.388], ["Si", 0.1594, 0.0166, 0.2689], ["Si", 0.1879, 0.7685, 0.2765], ["O", 0.3183, 0.9525, 0.6547], ["O", 0.1381, 0.7203, 0.604], ["O", 0.6756, 0.3106, 0.7293], ["O", 0.1341, 0.8659, 0.2469], ["O", 0.282, 0.564, 0.3308], ["O", 0.3725, 0.7714, 0.8864], ["Si", 0.6878, 0.6378, 0.2776], ["Si", 0.1654, 0.6049, 0.5756], ["O", 0.9719, 0.6945, 0.4178], ["Si", 0.21, 0.7899, 0.6599], ["Si", 0.8866, 0.4024, 0.5392], ["O", 0.7741, 0.408, 0.2421], ["Si", 0.6812, 0.8552, 0.5826], ["O", 0.7633, 0.9846, 0.8425], ["O", 0.8833, 0.8821, 0.428], ["O", 0.8467, 0.7211, 0.6053], ["Si", 0.4338, 0.8515, 0.5376], ["O", 0.8251, 0.6614, 0.735], ["O", 0.1646, 0.4677, 0.7264], ["Si", 0.6232, 0.1479, 0.7386], ["O", 0.7213, 0.7367, 0.8129], ["O", 0.5665, 0.0294, 0.8904], ["Si", 0.1484, 0.9353, 0.8548], ["O", 0.8172, 0.9472, 0.7444], ["O", 0.8795, 0.2905, 0.58], ["O", 0.1552, 0.4964, 0.6234], ["O", 0.6914, 0.3715, 0.3551], ["Mg", 0.4838, 0.5268, 0.6027], ["O", 0.2967, 0.7158, 0.6826], ["O", 0.0017, 0.4119, 0.2998], ["Mg", 0.0206, 0.2806, 0.6179], ["O", 0.3476, 0.3546, 0.8694], ["Si", 0.6997, 0.5924, 0.7807], ["Mg", 0.8933, 0.727, 0.8519], ["O", 0.3248, 0.6881, 0.5531], ["O", 0.078, 0.7901, 0.8894], ["O", 0.4506, 0.0621, 0.7399], ["O", 0.1475, 0.2001, 0.7975], ["Si", 0.9375, 0.8502, 0.5655], ["O", 0.3625, 0.9468, 0.5456], ["O", 0.2238, 0.4023, 0.2545], ["O", 0.5675, 0.8848, 0.2694], ["Mg", 0.5433, 0.5982, 0.4913], ["Si", 0.161, 0.4981, 0.2844], ["O", 0.0334, 0.0086, 0.2988], ["Si", 0.3445, 0.5075, 0.3769], ["O", 0.5704, 0.498, 0.2502], ["O", 0.1884, 0.9267, 0.375], ["Mg", 0.6496, 0.5211, 0.3744], ["O", 0.6224, 0.7051, 0.3244], ["Mg", 0.7931, 0.3818, 0.7953], ["Mg", 0.3905, 0.361, 0.2793], ["O", 0.1959, 0.1548, 0.3961], ["Si", 0.7077, 0.0932, 0.8563], ["H", 0.825, 0.0771, 0.3106], ["H", 0.7971, 0.3639, 0.214], ["H", 0.1642, 0.336, 0.2278], ["H", 0.6926, 0.4164, 0.2326], ["H", 0.389, 0.3496, 0.9021], ["H", 0.4957, 0.9269, 0.894], ["H", 0.4125, 0.7149, 0.8971], ["H", 0.3711, 0.0416, 0.8256]]}, "definitions": "The barrier for holes is the channel's valence edge less the insulator's, and that for electrons is the insulator's conduction edge less the channel's. By our own rule, the glass's valence edge passes over one filled level for every 20 anions, which in oxides usually puts it 0.2 to 0.7 eV under the highest, and with nitrogen can put it further. Its conduction edge passes over up to as many empty levels that are spread over fewer than ten atoms.", "run_times": ["r²SCAN and HSE06 on the channel in our DFT code, 2 runs (3 to 12 atoms): 8 to 30 s each on 16 vCPUs (AMD EPYC, Intel Xeon).", "melt, quench and vibrations of the glass with PET-MAD, 6 runs (119 atoms): 2,478 to 2,575 s each on 4 vCPUs (AMD EPYC).", "r²SCAN relaxation of the glass in our DFT code, 6 runs (119 atoms): 84 to 289 s each on 16 vCPUs (AMD EPYC).", "levels of the glass in our DFT code, once with HSE06 and twice with dielectric-dependent PBE0, 6 runs (119 atoms): 257 to 471 s each on 16 vCPUs (AMD EPYC, Intel Xeon).", "melt and quench of the film with PET-MAD, 16 runs (147 atoms): 1,114 to 2,959 s each on 4 vCPUs (AMD EPYC, Intel Xeon).", "relaxation of the sheet on the film with PET-MAD and D3, 16 runs (183 atoms): 528 to 905 s each on 4 vCPUs (AMD EPYC).", "r²SCAN+rVV10 relaxation of the stack in our DFT code, 16 runs (183 atoms): 61 to 139 s each on 16 vCPUs (AMD EPYC)."]}